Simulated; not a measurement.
{"formula": "Cu2Cr3HfS8", "space_group": "Pmna", "property": "band gap", "method": {"name": "HSE06, without phonons or spin–orbit coupling", "program": "dft", "known_error": "In our tests HSE06 left no gap in two magnets that are measured to have one of about 1 eV or more."}, "notes": ["The calculation keeps the crystal's symmetry, so it could miss a gap that needs orbitals or charges to order, or atoms to pair.", "The remaining notes are on the crystal's structure and ground state.", "Without a U, r²SCAN can turn an insulating sulfide or selenide with moments into a metal, as r²SCAN did GaV₄S₈ in our tests, though most such metals had no gap in HSE06 either.", "r²SCAN can give a metal moments that are too large, or that the real one lacks, and can choose the wrong order."], "values": {"band_gap_eV": 0.0}, "structure": {"cell": {"a": 7.101, "b": 7.036, "c": 9.983}, "sites": [["Cu", "4h", 0, 0.2369, 0.3737], ["Cr", "2a", 0, 0, 0], ["Cr", "4g", 0.25, 0.748, 0.25], ["Hf", "2d", 0, 0.5, 0], ["S", "4h", 0, 0.0215, 0.7603], ["S", "4h", 0, 0.488, 0.747], ["S", "8i", 0.2429, 0.2387, 0.9916]], "relaxed_in": "r²SCAN", "starting_structure": "a guess, made by putting other elements into another crystal's structure, and relaxing or resizing it with learned potentials"}, "ground_state": {"method": "r²SCAN", "program": "dft", "energy_above_hull_meV_per_atom": 0, "band_gap_eV": 0.0, "band_gap_with_spin_orbit_eV": 0.0, "magnetic_order": "ferromagnetic"}, "notes_on_the_results": {"notes": ["Neither spin has a gap at the Fermi level in HSE06.", "The remaining notes are on the crystal's structure and ground state.", "The ground state's Fermi level lies about 0.4 eV below a gap of about 0.3 eV, with 2 holes between them for every 28 atoms."]}, "run_times": {"this_property": ["HSE06 single point with band energies, 2 runs (28 atoms, 32 k-points, bands at 7 k-points, spin-polarised): 94 s to 2.5 min each on 32 vCPUs (AMD EPYC).", "PBEsol+U single point, 6 runs (28 atoms, 4 k-points, spin-polarised): 16 to 22 s each on 4 vCPUs (AMD EPYC), summing to 1.9 min.", "PBEsol+U search for the lowest filling of the orbitals (28 atoms, 4 k-points, spin-polarised, light settings): 27 s on 4 vCPUs (AMD EPYC).", "Together these used 2.3 vCPU-hours."]}}